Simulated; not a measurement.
{"material": "Pm-3m ScRh₃(100) on R-3m Ti₈C₅(01-12)", "family": "joints between two conductors", "design": {"substrate": "Ti8C5", "film": "ScRh3", "fit": 1}, "method": "One abrupt interface between two stoichiometric slabs in vacuum, at 0 K, with the film strained to the substrate. Indices are on the axes of each space group's standard setting. Each crystal was relaxed beforehand in r²SCAN+rVV10 in VASP. The learned potential PET-MAD ranked its faces and endings, and with D3 chose the arrangement, and but for magnetic metals and some other magnets set the film's thinning and inner displacements and each slab's far face, which DFT holds as they are. r²SCAN+rVV10 in our DFT code (PAW, 480 eV, dipole correction) relaxed up to 6 Å on each side of the interface, and the same atoms of each slab alone, for up to three pairs of endings. The values are those of the pair with the highest work of separation less the cost of its two cuts, which is the potential's less what the bare slabs gain in DFT.", "check_against_measurements": {"summary": "The works were compared with published values for 30 pairs. The 6 pairs of solid elements, whose values rest on estimated surface energies, were 0.27 J/m² off (root mean square), but the 24 of a metal on a carbide, nitride or boride, mostly measured as liquid drops and then raised by 28% (the median by which the solid metals' calculated surface energies exceed their liquids' measured surface tensions), were 1.3 J/m² too high on average, and their differences hardly beat predicting none (1.15 against 1.26 J/m²). The work functions of 41 faces, nearly all of elements, were 0.31 eV off, and 0.11 eV too low on average. Works between other compounds, and the distance, are unchecked. About a fifth of the library was added after this comparison: most of its magnets, ordered alloys and semimetals, every crystal of over 24 atoms, and those with Pr, Nd or a noble gas.", "properties": {"work of separation": {"bar": "missed, with an error in a change of 1.18 J/m², against a bar of 0.45 and 1.44 for predicting no change", "least_change_taken_as_resolved": "1.45 J/m²"}, "contact potential": {"bar": "missed, with an error in a change of 0.41 eV, against a bar of 0.30 and 0.82 for predicting no change", "least_change_taken_as_resolved": "0.45 eV"}}}, "warnings": ["Nothing tests how far the two crystals would react in time, or whether this interface could be grown. Other faces, endings or oxygen contents can give very different values."], "substrate": {"formula": "Ti8C5", "space_group": "R-3m", "lattice_lengths_A": [6.117, 6.117, 14.826], "face": "(01-12)", "cells_in_the_ending": 1, "outer_planes_before_relaxing": "Ti₄C₂, Ti₄C₃ at 2.2 Å", "on_the_relaxed_bare_face": "each element's outermost atom lies at a depth of 0.0 Å for C and 0.1 Å for Ti", "bare_work_function_eV": 3.69}, "film": {"formula": "ScRh3", "space_group": "Pm-3m", "lattice_lengths_A": [3.891, 3.891, 3.891], "face": "(100)", "cells_in_the_ending": 1, "outer_planes_before_relaxing": "Rh₂, ScRh at 1.9 Å", "on_the_relaxed_bare_face": "each element's outermost atom lies at a depth of 0.0 Å for Rh and 1.9 Å for Sc", "note": "The lattice lengths are the unstrained crystal's, and the bare levels the strained film's.", "bare_work_function_eV": 4.98}, "fit": "5 cells of ScRh₃(100) on 2 of Ti₈C₅(01-12), with [02-1] along [2-201], in 74.3 Å² and 138 atoms; the film is strained by −0.6% and −1.3% in the plane and +1.1% along its normal", "values": {"work_of_separation_J_per_m2": 4.39, "shortest_distance_across_A": 2.03, "contact_potential_eV": 1.29}, "standard_errors": {}, "definitions": {"work_of_separation_J_per_m2": "The energy to part the interface into two relaxed slabs, with the film still strained.", "shortest_distance_across_A": "The shortest distance between an atom of the substrate and one of the film.", "contact_potential_eV": "The film's work function less the substrate's, on the bare faces that join."}, "search": ["the learned potential PET-MAD, with D3's dispersion, relaxed 32 placings of 4 pairs of endings, and has a work of separation of 4.88 J/m² for this one", "Ti₈C₅ ends, before relaxing and in one cell of its face, in Ti₄C₂, Ti₄C₃ at 2.2 Å", "ScRh₃ ends, before relaxing and in one cell of its face, in Rh₂, ScRh at 1.9 Å"], "other_endings": ["in the same DFT with Ti₈C₅ ending in Ti₄C₃, Ti₄C₂ at 2.2 Å, which ranks 0.21 J/m² behind: contact potential +0.92 eV and work of separation 4.19 J/m², with a bare work function of 4.06 eV for Ti₈C₅ and Rh–C nearest across (its joined cell's furthest atom, of Rh, moved 0.27 Å)", "in the same DFT with ScRh₃ ending in ScRh, Rh₂ at 1.9 Å, which ranks 1.00 J/m² behind: contact potential +0.78 eV and work of separation 3.40 J/m², with a bare work function of 4.47 eV for ScRh₃ and Rh–C nearest across (its joined cell's furthest atom, of Sc, moved 0.30 Å)"], "bonding": "shortest distance across 2.03 Å (Rh–C, the film's atom first); contacts within 1.17 times their covalent radii and 0.7 Å of both atoms' shortest: Rh–C 8.1 per nm² at 2.03–2.30 Å, Rh–Ti 21.5 per nm² at 2.30–2.89 Å", "structure": {"cell_A": [[6.074, 6.117, 0.0], [-6.074, 6.117, 0.0], [0.0, 0.0, 35.84]], "symbols": "Ti Ti C C C Ti Ti Ti Ti C C Ti Ti Ti Ti C C C Ti Ti Ti Ti C C Ti Ti Ti Ti C C C Ti Ti Ti Ti C C Ti Ti Ti Ti C C C Ti Ti Ti Ti C C Ti Ti Ti Ti C C C Ti Ti Ti Ti C C Ti Ti Ti Ti C C C Ti Ti Ti Ti C C Ti Ti Sc Rh Rh Rh Sc Rh Rh Rh Sc Rh Rh Rh Sc Rh Rh Rh Sc Rh Rh Rh Sc Rh Rh Rh Sc Rh Rh Rh Sc Rh Rh Rh Sc Rh Rh Rh Sc Rh Rh Rh Sc Rh Rh Rh Sc Rh Rh Rh Sc Rh Rh Rh Sc Rh Rh Rh Sc Rh Rh Rh", "substrate_atoms": 78, "positions_from_the_learned_potential_A": [[-1.57, 10.65, 6.76], [-1.57, 7.7, 6.76], [2.96, 3.06, 6.62], [-0.13, 6.11, 6.61], [-0.11, 9.17, 6.68], [1.36, 1.58, 6.77], [1.36, 4.53, 6.77], [-0.03, 9.17, 8.83], [2.87, 3.06, 8.84], [1.42, 1.53, 8.83], [1.42, 4.59, 8.83], [-0.03, 6.12, 8.85], [-3.21, 6.12, 8.86], [-4.6, 7.6, 10.92], [1.48, 4.63, 10.92], [-0.08, 6.12, 10.97], [2.96, 3.06, 10.96], [-3.12, 6.12, 10.97], [4.43, 4.63, 11.03], [-1.64, 7.61, 11.03], [-3.04, 6.12, 13.07], [-0.15, 6.12, 13.11], [4.49, 4.58, 13.11], [-1.59, 7.64, 13.12], [-3.02, 9.17, 13.12], [-0.13, 9.17, 13.17], [-1.53, 10.66, 15.18], [-1.54, 7.7, 15.22], [2.98, 3.06, 15.27], [-0.05, 6.13, 15.27], [-0.06, 9.17, 15.29], [1.42, 1.59, 15.38], [1.41, 4.55, 15.31], [0.05, 3.06, 17.43], [2.98, 3.18, 17.36], [1.45, 1.56, 17.57], [1.47, 4.62, 17.35], [-0.07, 12.16, 17.34], [-3.21, 6.18, 17.51], [-1.57, 4.53, 6.76], [-1.57, 1.59, 6.76], [2.96, 9.17, 6.62], [5.95, 6.11, 6.61], [-0.11, 3.06, 6.68], [1.36, 7.7, 6.77], [1.36, 10.64, 6.77], [-0.03, 3.06, 8.83], [2.87, 9.17, 8.84], [1.42, 7.64, 8.83], [1.42, 10.7, 8.83], [6.05, 6.12, 8.85], [2.86, 6.12, 8.86], [1.48, 7.6, 10.92], [-4.6, 4.63, 10.92], [5.99, 6.12, 10.97], [2.96, 9.17, 10.96], [2.96, 6.12, 10.97], [-1.64, 4.63, 11.03], [4.43, 7.61, 11.03], [3.03, 6.12, 13.07], [5.92, 6.12, 13.11], [-1.58, 4.59, 13.11], [4.49, 7.65, 13.12], [-3.02, 3.06, 13.12], [-0.13, 3.05, 13.17], [-1.53, 4.55, 15.18], [-1.53, 1.58, 15.21], [2.98, 9.18, 15.26], [6.03, 6.13, 15.25], [-0.06, 3.06, 15.28], [1.42, 7.7, 15.38], [1.41, 10.66, 15.3], [0.08, 9.18, 17.44], [-3.08, 3.18, 17.34], [1.47, 7.66, 17.57], [1.48, 10.74, 17.33], [-0.06, 6.04, 17.37], [2.89, 6.18, 17.5], [-0.37, 5.24, 29.23], [0.85, 2.8, 29.21], [1.45, 4.63, 27.29], [-0.98, 3.41, 27.29], [-0.37, 5.24, 25.33], [0.84, 2.8, 25.35], [1.45, 4.63, 23.39], [-0.98, 3.41, 23.38], [-0.34, 5.24, 21.48], [0.85, 2.83, 21.39], [1.45, 4.62, 19.37], [-1.13, 3.37, 19.46], [3.27, 4.02, 29.23], [-1.58, 7.69, 29.21], [-0.98, 9.52, 27.29], [-3.41, 8.3, 27.29], [3.27, 4.02, 25.33], [-1.59, 7.69, 25.35], [-0.98, 9.52, 23.37], [-3.41, 8.3, 23.38], [3.25, 4.03, 21.47], [-1.58, 7.69, 21.38], [-1.2, 9.58, 19.42], [-3.38, 8.1, 19.44], [4.49, 7.69, 29.23], [-0.37, 11.36, 29.21], [0.24, 0.96, 27.29], [3.88, 5.85, 27.29], [4.49, 7.69, 25.33], [-0.37, 11.36, 25.35], [0.25, 0.96, 23.39], [3.88, 5.85, 23.38], [4.49, 7.69, 21.5], [-0.32, 11.38, 21.39], [0.28, 1.05, 19.44], [4.03, 5.9, 19.46], [-4.01, 6.47, 29.23], [-2.8, 4.02, 29.21], [-2.19, 5.85, 27.29], [1.45, 10.75, 27.29], [-4.02, 6.47, 25.33], [-2.8, 4.02, 25.35], [-2.19, 5.85, 23.38], [1.45, 10.75, 23.39], [-3.99, 6.44, 21.46], [-2.85, 4.0, 21.4], [-1.97, 5.8, 19.43], [1.45, 10.75, 19.36], [0.85, 8.91, 29.23], [2.06, 6.47, 29.21], [2.67, 8.3, 27.29], [0.24, 7.08, 27.29], [0.84, 8.91, 25.33], [2.06, 6.47, 25.35], [2.66, 8.3, 23.38], [0.24, 7.08, 23.38], [0.82, 8.95, 21.46], [2.05, 6.43, 21.39], [2.62, 8.22, 19.46], [0.21, 7.28, 19.43]], "relaxed_positions_A": [[-1.57, 10.65, 6.76], [-1.57, 7.7, 6.76], [2.96, 3.06, 6.62], [-0.13, 6.11, 6.61], [-0.11, 9.17, 6.68], [1.36, 1.58, 6.77], [1.36, 4.53, 6.77], [-0.03, 9.17, 8.83], [2.87, 3.06, 8.84], [1.42, 1.53, 8.83], [1.42, 4.59, 8.83], [-0.03, 6.12, 8.85], [-3.21, 6.12, 8.86], [-4.6, 7.6, 10.92], [1.48, 4.63, 10.92], [-0.08, 6.12, 10.97], [2.96, 3.06, 10.96], [-3.12, 6.12, 10.97], [4.43, 4.63, 11.03], [-1.64, 7.61, 11.03], [-3.04, 6.12, 13.07], [-0.14, 6.12, 13.12], [4.5, 4.59, 13.12], [-1.58, 7.64, 13.13], [-3.02, 9.17, 13.12], [-0.12, 9.16, 13.16], [-1.52, 10.67, 15.19], [-1.52, 7.68, 15.22], [2.99, 3.07, 15.28], [-0.04, 6.12, 15.28], [-0.03, 9.17, 15.28], [1.44, 1.59, 15.41], [1.43, 4.55, 15.35], [0.06, 3.04, 17.44], [3.03, 3.18, 17.39], [1.48, 1.55, 17.57], [1.49, 4.61, 17.4], [-0.08, 12.15, 17.36], [-3.18, 6.17, 17.52], [-1.57, 4.53, 6.76], [-1.57, 1.59, 6.76], [2.96, 9.17, 6.62], [5.95, 6.11, 6.61], [-0.11, 3.06, 6.68], [1.36, 7.7, 6.77], [1.36, 10.64, 6.77], [-0.03, 3.06, 8.83], [2.87, 9.17, 8.84], [1.42, 7.64, 8.83], [1.42, 10.7, 8.83], [6.05, 6.12, 8.85], [2.86, 6.12, 8.86], [1.48, 7.6, 10.92], [-4.6, 4.63, 10.92], [5.99, 6.12, 10.97], [2.96, 9.17, 10.96], [2.96, 6.12, 10.97], [-1.64, 4.63, 11.03], [4.43, 7.61, 11.03], [3.04, 6.12, 13.07], [5.94, 6.12, 13.12], [-1.58, 4.59, 13.12], [4.49, 7.64, 13.12], [-3.02, 3.05, 13.12], [-0.12, 3.05, 13.16], [-1.52, 4.55, 15.19], [-1.52, 1.57, 15.21], [2.99, 9.17, 15.26], [6.05, 6.12, 15.25], [-0.03, 3.06, 15.26], [1.43, 7.69, 15.42], [1.43, 10.66, 15.33], [0.07, 9.18, 17.45], [-3.04, 3.17, 17.37], [1.47, 7.66, 17.58], [1.5, 10.73, 17.38], [-0.07, 6.03, 17.4], [2.9, 6.19, 17.51], [-0.37, 5.24, 29.25], [0.85, 2.8, 29.23], [1.46, 4.63, 27.32], [-0.97, 3.41, 27.32], [-0.37, 5.24, 25.36], [0.85, 2.8, 25.37], [1.46, 4.63, 23.42], [-0.97, 3.41, 23.42], [-0.32, 5.26, 21.51], [0.83, 2.83, 21.41], [1.46, 4.61, 19.43], [-1.13, 3.41, 19.49], [3.28, 4.02, 29.25], [-1.58, 7.69, 29.23], [-0.97, 9.52, 27.32], [-3.4, 8.3, 27.32], [3.28, 4.02, 25.36], [-1.58, 7.69, 25.37], [-0.98, 9.53, 23.41], [-3.41, 8.3, 23.41], [3.24, 4.0, 21.5], [-1.58, 7.69, 21.45], [-1.19, 9.57, 19.48], [-3.37, 8.08, 19.46], [4.49, 7.69, 29.25], [-0.36, 11.36, 29.23], [0.24, 0.96, 27.32], [3.89, 5.85, 27.32], [4.49, 7.69, 25.36], [-0.37, 11.36, 25.37], [0.25, 0.96, 23.42], [3.88, 5.86, 23.42], [4.5, 7.69, 21.53], [-0.34, 11.37, 21.46], [0.27, 1.07, 19.45], [4.04, 5.88, 19.48], [-4.01, 6.47, 29.25], [-2.79, 4.02, 29.23], [-2.19, 5.85, 27.32], [1.46, 10.75, 27.32], [-4.01, 6.47, 25.36], [-2.8, 4.02, 25.37], [-2.18, 5.86, 23.41], [1.46, 10.75, 23.43], [-4.0, 6.43, 21.48], [-2.83, 4.0, 21.46], [-1.96, 5.82, 19.49], [1.46, 10.74, 19.42], [0.85, 8.91, 29.25], [2.07, 6.47, 29.23], [2.67, 8.3, 27.32], [0.24, 7.08, 27.32], [0.85, 8.91, 25.36], [2.06, 6.47, 25.37], [2.66, 8.3, 23.42], [0.25, 7.08, 23.41], [0.83, 8.95, 21.48], [2.08, 6.44, 21.41], [2.64, 8.21, 19.48], [0.2, 7.31, 19.44]], "largest_force_eV_per_A": 0.022}, "run_times": ["structure search with the learned potential PET-MAD and D3 (138 atoms): 363 s on 16 vCPUs (AMD EPYC).", "r²SCAN+rVV10 relaxation of a slab in our DFT code, 7 runs (60 to 138 atoms): 49 to 317 s each on 16 vCPUs (AMD EPYC, Intel Xeon).", "r²SCAN+rVV10 single point of a slab in our DFT code, 7 runs (60 to 138 atoms): 35 to 319 s each on 16 vCPUs (AMD EPYC, Intel Xeon)."]}